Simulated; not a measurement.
{"subject": "Segregation of Ti in place of Al to the (101)[010] symmetric tilt boundary of CuAl2 (θ phase)", "series": ["Guests in place of Al at the (101)[010] symmetric tilt boundary of CuAl2 (θ phase), in which the guest changes", "Ti in place of Al at the grain boundaries of CuAl2 (θ phase), in which the boundary changes"], "method": "Plane-wave PAW r²SCAN, at a cutoff of 450 eV, with no spin–orbit coupling, zero-point energy or entropy. The periodic cell has 168 sites and one guest for every 0.92 nm² of the boundary, 9.8 Å from its images. Its size is fixed, and its second boundary, whose atoms are held, is 13.3 Å away. The learned potential PET-MAD proposed forms at the boundary from 42 starts. r²SCAN relaxed 5 of those forms, mostly the likeliest to be lowest. The perfect crystal, in a cell of 96 sites, was searched likewise. Throughout, the perfect crystal included, the guest replaces one Al atom. It may prefer another sort of site, which isn't compared here. A guest beside a vacancy wasn't tried, and a large one may lie lower there. Relaxations ran to 0.015 eV/Å, looser than the program's default, on 4 k-points with a Gaussian smearing of 0.25 eV. Each energy is a single point on 23 k-points, at a smearing of 0.15 eV, with a search for lower electronic states, extrapolated to no smearing. In those the program solves a few k-points and interpolates to the rest, which isn't its default, and the search's trials take a coarser mesh. The other cells' meshes are about as dense. The other methods are such single points on r²SCAN's lowest structures, scaled to their own volume of CuAl2: PBEsol (360 eV, lengths × 1.0011) and RPBE (360 eV, lengths × 1.0199). Neighbours are an element's atoms up to 1.25 times as far as its nearest. A Bader charge is left out where the program warned that the basins are ill-defined. A segregation energy is a form's energy less that of the guest's lowest form in the perfect crystal, so a negative one means that the boundary binds it. Whether the guest would dissolve or precipitate isn't tested.", "known_errors": "In our tests on 6 cases in conducting compounds, twice the area moved the lowest segregation energy by 0.03 eV on average (3% of the mean size, and at most 0.05 eV), and the change in the work of separation by 0.02 eV on average (2% of the mean size, and at most 0.03 eV). Harder searches on other potentials found a form over 0.05 eV lower, in the bulk or at the boundary, in 1 of 20 random cases, and on the faces in 1 of 20. The wider cells were of NiAl, RuAl and TiN, the searches were in those, ZrN and TaN, and neither had a silicide or an antisite.", "lab_check": "Too few measurements could be compared to pass or fail our segregation energies in conducting compounds. Against the only one, a loosely measured free energy in NiAl, r²SCAN bound the guest too strongly, by 438% of the measured size.", "clean_boundary": {"method": "r²SCAN", "crystal": "θ phase", "disorientation_deg": 77.37, "energy_J_m2": 0.232, "excess_volume_A": 0.16, "work_of_separation_J_m2": 2.21, "roomiest_hole_radius_A": 1.97, "roomiest_hole_radius_in_the_bulk_A": 1.85, "repeat_in_coincidence_cells": 1, "found_by": "A search of 2,770 trials on interatomic potentials, ranked by the learned PET-MAD, varied the grains' slide, the boundary's number of atoms and its repeat, at the crystal's composition. r²SCAN relaxed the lowest candidates, and this is the lowest of those that ended soundly, or the simplest that ties with it. Another form lies within 3% of its energy."}, "in_the_perfect_crystal": [{"form": "in place of Al", "r²SCAN": {"site_without_the_guest": {"neighbours": "4 Cu at a mean 2.56 Å and 11 Al at a mean 3.04 Å", "Voronoi_volume_A3": 15.6}, "guest_to_neighbours_A": {"Cu": [2.66, 2.66, 2.67, 2.67], "Al": [2.69, 2.89, 2.89, 2.96, 2.96, 2.97, 2.98, 3.11, 3.11, 3.28, 3.28]}, "guest_Voronoi_volume_A3": 15.9, "largest_move_of_the_host_A": 0.15, "guest_Bader_charge_e": 1.14, "guest_Hirshfeld_moment_muB": 0.0}, "PBEsol": {"guest_Hirshfeld_moment_muB": 0.0}, "RPBE": {"guest_Hirshfeld_moment_muB": 0.0}}], "at_the_boundary": [{"form": "in place of Al, 1.6 Å from the plane", "such_places_per_nm2": 8.67, "r²SCAN": {"site_without_the_guest": {"neighbours": "4 Cu at a mean 2.58 Å and 11 Al at a mean 3.07 Å", "Voronoi_volume_A3": 16.3}, "guest_off_that_site_A": 0.47, "guest_to_neighbours_A": {"Cu": [2.73, 2.81, 2.82, 2.82], "Al": [2.78, 2.84, 2.85, 2.87, 2.89, 2.97, 3.01, 3.01, 3.13]}, "guest_Voronoi_volume_A3": 16.9, "largest_move_of_the_host_A": 0.36, "guest_Bader_charge_e": 1.15, "guest_Hirshfeld_moment_muB": 0.0, "segregation_energy_eV": -0.12}, "PBEsol": {"guest_Hirshfeld_moment_muB": 0.0}, "RPBE": {"guest_Hirshfeld_moment_muB": 0.0}}, {"form": "in place of Al, 2.4 Å from the plane", "such_places_per_nm2": 8.67, "r²SCAN": {"site_without_the_guest": {"neighbours": "4 Cu at a mean 2.59 Å and 9 Al at a mean 2.98 Å", "Voronoi_volume_A3": 15.8}, "guest_to_neighbours_A": {"Cu": [2.61, 2.66, 2.73, 2.74], "Al": [2.69, 2.69, 2.86, 2.93, 2.95, 2.99, 3.12, 3.14, 3.22, 3.25]}, "guest_Voronoi_volume_A3": 16.0, "largest_move_of_the_host_A": 0.17, "guest_Bader_charge_e": 1.1, "guest_Hirshfeld_moment_muB": 0.0, "segregation_energy_eV": -0.09}}, {"form": "in place of Al, on the plane (the roomiest site)", "such_places_per_nm2": 4.34, "r²SCAN": {"site_without_the_guest": {"neighbours": "4 Cu at a mean 2.61 Å and 13 Al at a mean 3.23 Å", "Voronoi_volume_A3": 17.3}, "guest_to_neighbours_A": {"Cu": [2.57, 2.63, 2.82, 2.82], "Al": [2.87, 2.88, 2.9, 2.97, 2.98, 2.99, 3.05, 3.32, 3.33, 3.44, 3.45, 3.46, 3.47]}, "guest_Voronoi_volume_A3": 17.1, "largest_move_of_the_host_A": 0.19, "guest_Hirshfeld_moment_muB": 0.2, "segregation_energy_eV": 0.1}}, {"form": "in place of Al, 3.5 Å from the plane", "such_places_per_nm2": 8.67, "r²SCAN": {"site_without_the_guest": {"neighbours": "4 Cu at a mean 2.54 Å and 10 Al at a mean 3.04 Å", "Voronoi_volume_A3": 15.7}, "guest_to_neighbours_A": {"Cu": [2.6, 2.62, 2.64, 2.64], "Al": [2.69, 2.81, 2.84, 2.98, 2.98, 3.05, 3.14, 3.14, 3.15, 3.19, 3.33]}, "guest_Voronoi_volume_A3": 15.8, "largest_move_of_the_host_A": 0.2, "guest_Bader_charge_e": 1.13, "guest_Hirshfeld_moment_muB": 0.0, "segregation_energy_eV": 0.21}}, {"form": "in place of Al, on the plane (the tightest site)", "such_places_per_nm2": 4.34, "r²SCAN": {"site_without_the_guest": {"neighbours": "4 Cu at a mean 2.48 Å and 9 Al at a mean 2.94 Å", "Voronoi_volume_A3": 14.5}, "guest_to_neighbours_A": {"Cu": [2.5, 2.5, 2.56, 2.69], "Al": [2.7, 2.71, 2.93, 2.94, 2.94, 2.94, 2.95, 3.05, 3.07]}, "guest_Voronoi_volume_A3": 14.8, "largest_move_of_the_host_A": 0.16, "guest_Bader_charge_e": 1.11, "guest_Hirshfeld_moment_muB": 0.0, "segregation_energy_eV": 0.49}}], "lowest_form": {"segregation_energy_eV": {"r²SCAN": -0.12, "PBEsol": -0.09, "RPBE": -0.14}, "agreement": "The methods agree on the sign. In r²SCAN, PBEsol and RPBE the boundary binds the guest. They span 0.05 eV, or 36% of the largest."}, "cohesion": {"method": "The cell is parted at the weakest cut that was found for the clean boundary (others may be as weak) by 13 Å of vacuum, with a dipole correction, and relaxed. The change in the work of separation is the guest's energy on the faces less that in its lowest form at the boundary (Rice and Wang's measure), so a positive one strengthens it and a negative one embrittles it. This is ideal brittle parting, with no plasticity, and it matters only as far as the guest gathers there. r²SCAN relaxed 4 of the potential's forms on the faces.", "lab_check": "Too few measurements could be compared to pass or fail our changes to cohesion in conducting compounds. r²SCAN had the right sign for 0 of 2 guests that mechanical tests find to strengthen NiAl's boundaries, or for 2 of 2 with the guest left where the cut finds it. No other compound was checked.", "with_the_guest_in_its_lowest_form_on_or_just_under_either_face": {"form": "in place of Al, 2.6 Å beneath the outermost plane of a face that ends in Al and Cu", "r²SCAN": {"site_without_the_guest": {"neighbours": "4 Cu at a mean 2.54 Å and 11 Al at a mean 3.03 Å", "Voronoi_volume_A3": 15.4}, "guest_to_neighbours_A": {"Cu": [2.61, 2.62, 2.63, 2.65], "Al": [2.72, 2.81, 2.85, 2.96, 2.98, 3.05, 3.08, 3.12, 3.12, 3.16, 3.19]}, "guest_Voronoi_volume_A3": 15.7, "largest_move_of_the_host_A": 0.15, "guest_Bader_charge_e": 1.16, "guest_Hirshfeld_moment_muB": 0.0, "change_in_work_function_eV": 0.06, "segregation_energy_eV": 0.13}, "PBEsol": {"guest_Hirshfeld_moment_muB": 0.0}, "RPBE": {"guest_Hirshfeld_moment_muB": 0.0}, "change_in_work_of_separation_eV_per_guest": {"r²SCAN": 0.25, "PBEsol": 0.19, "RPBE": 0.24}, "at_this_coverage": {"r²SCAN": {"J_m2": 0.04, "percent_of_the_clean_work": 2.0}}, "agreement": "The methods agree on the sign. In r²SCAN, PBEsol and RPBE it raises the work of separation of the boundary. They span 0.06 eV, or 24% of the largest."}, "with_the_guest_left_where_that_cut_finds_it": "That cut misses the guest, which stays 1.6 Å under a face."}, "structure": {"about": "The lowest form at the boundary, relaxed in r²SCAN, in Å, from the guest outwards. The boundary is normal to z.", "cell": [[9.002, -3.842, 0.0], [6.001, 7.685, 0.0], [0.0, 0.0, 26.559]], "atoms": "Ti 0.00 0.00 0.00; Cu -0.59 1.18 -2.39; Al -1.68 -1.29 1.80; Cu 2.38 0.33 1.46; Cu -0.58 2.71 -0.52; Cu 2.50 -1.22 -0.48; Al -1.60 1.83 1.47; Al -1.50 -1.19 -2.10; Al 0.36 -2.69 -0.94; Al 1.40 -2.07 1.46; Al 1.40 -0.36 -2.60; Al 0.36 0.29 2.97; Al -2.63 1.15 -0.91; Al 1.29 2.54 1.30; Al 3.28 1.10 -0.87; Al 1.44 2.63 -2.02; Cu -3.44 -1.17 -0.46; Cu -0.64 -3.50 1.46; Cu -3.59 0.36 1.49; Cu -0.56 -0.34 -4.27; Cu 2.47 -2.72 -2.37; Cu 2.47 -1.20 3.44; Cu -0.54 2.70 3.44; Cu -0.60 4.24 1.47; Al -2.70 -3.64 -0.08; Al -1.54 3.52 -2.74; Al 0.35 -2.75 3.83; Al 4.38 -1.23 1.47; Al 0.42 -2.69 -3.93; Al -2.68 1.15 3.83; Al -2.61 1.16 -3.93; Al -2.63 4.15 -0.12; Al 4.45 1.70 1.46; Al 0.37 2.00 -4.60; Cu -3.55 -2.71 -2.33; Al 4.48 -1.20 -2.04; Cu -3.58 -1.18 3.45; Al 3.32 1.12 3.82; Al -1.51 -4.19 -2.73; Al -4.58 -2.08 1.46; Al 3.33 1.11 -3.89; Al -4.49 -0.38 -2.71; Al -1.53 -1.22 4.94; Cu -0.57 1.12 5.24; Al 1.35 -5.04 1.50; Al -2.70 -3.66 3.03; Al -5.59 0.28 -0.11; Al -2.61 -1.86 -4.59; Al 1.46 -5.03 -2.06; Al -2.63 4.12 3.04; Al 1.46 2.64 4.97; Al 1.46 -0.37 5.62; Al 1.48 -0.36 -5.78; Al 3.39 -1.85 -4.58; Cu 2.43 3.48 -4.23; Cu 5.40 1.16 -2.36; Cu 5.46 2.69 -0.50; Al -5.67 -2.68 -0.91; Cu 2.43 -2.72 5.30; Cu -0.57 -1.86 -6.13; Al -5.66 0.26 3.06; Cu 2.45 -4.20 -4.25; Al -1.53 0.49 -6.47; Al 4.47 -1.21 4.98; Al -1.54 3.48 5.65; Cu 2.42 1.99 -6.12; Cu 5.41 -0.33 -4.25; Al -1.54 3.50 -5.79; Cu -3.57 -2.72 5.29; Cu 5.44 2.65 3.43; Cu -0.58 -0.37 7.14; Al -1.54 -4.21 5.63; Al 1.45 -5.05 4.97; Al -4.54 -0.37 5.66; Al -1.53 -4.20 -5.78; Al -5.60 -2.70 -3.91; Al -4.51 -0.36 -5.78; Al 0.38 -2.71 6.83; Al -5.67 -2.69 3.84; Cu -3.57 1.99 -6.12; Al -2.61 1.14 6.82; Al 1.48 -3.34 -6.46; Cu 5.42 1.12 5.29; Al 3.37 1.13 6.82; Al 0.37 1.97 7.49; Al 4.46 0.50 -6.45; Al 1.47 4.33 -6.45; Al 0.38 1.99 -7.65; Al 6.39 2.00 -4.58; Al -2.63 -1.86 7.50; Al -2.62 -1.86 -7.65; Cu 2.42 3.47 7.17; Cu 2.42 0.49 -8.01; Al 0.39 -1.01 -8.32; Al 3.38 -1.87 7.52; Al 3.38 -1.85 -7.65; Cu 2.42 -4.21 7.17; Cu -0.58 -3.35 -8.02; Cu -3.58 0.49 -8.01; Al 1.46 -0.36 8.69; Cu 5.42 -0.36 7.17; Cu -0.58 4.34 -8.01; Al -2.61 2.83 -8.32; Cu -6.57 -1.85 -6.13; Cu -0.58 -1.86 9.03; Al -5.62 -2.72 6.84; Al 3.39 2.83 -8.31; Al -1.53 3.47 8.69; Al -1.54 0.48 9.36; Cu 2.42 1.98 9.04; Al -1.48 0.49 -9.46; Al -1.54 -4.21 8.70; Al -4.54 -0.37 8.70; Cu -3.58 1.98 9.04; Al 6.38 1.98 7.51; Al 1.46 -3.36 9.37; Al -5.62 -1.01 -8.33; Al 1.52 -3.35 -9.46; Al 6.38 1.99 -7.65; Cu 2.38 -1.04 -9.87; Cu -0.62 2.80 -9.87; Al 4.46 0.48 9.37; Al 1.46 4.32 9.37; Al 1.48 1.35 -10.26; Al 4.52 0.49 -9.46; Al 1.52 4.34 -9.46; Cu -3.62 -1.04 -9.87; Al -1.52 -2.49 -10.26; Al 0.37 1.98 10.56; Al -2.63 -1.86 10.56; Cu 2.42 0.48 10.92; Al 3.38 -1.86 10.56; Al 0.38 -1.02 11.23; Al -4.52 1.35 -10.26; Cu -6.59 -1.87 9.04; Cu -0.59 -3.35 10.92; Cu -3.58 0.49 10.92; Cu 5.39 2.80 -9.87; Al -1.52 5.20 -10.26; Cu -0.59 4.33 10.92; Al -2.62 2.82 11.24; Al 0.49 -1.00 -11.83; Cu -0.54 1.26 -11.83; Al 3.38 2.82 11.24; Al -2.58 -0.13 -11.83; Al 3.42 -0.13 -11.83; Cu 2.46 -2.58 -11.83; Al 0.42 3.71 -11.83; Al -2.51 2.85 -11.83; Al -1.48 0.49 12.37; Al 0.42 -3.97 -11.83; Al 6.37 1.98 10.56; Al -5.62 -1.02 11.23; Cu -3.54 -2.58 -11.83; Al 3.50 2.85 -11.83; Al 1.52 -3.35 12.37; Cu 2.38 -1.04 12.78; Al -5.51 -1.00 -11.83; Cu 5.46 1.26 -11.83; Cu -0.62 2.80 12.78; Al 4.52 0.49 12.37; Al 1.52 4.33 12.37; Al 1.48 1.35 13.16; Cu -3.62 -1.04 12.78; Al -1.52 -2.49 13.16; Al -4.52 1.35 13.16; Cu 5.39 2.80 12.78; Al -1.52 5.20 13.16"}, "run_times": ["relaxations with the learned potential PET-MAD, which propose the guest's sites, 3 runs (96 to 168 atoms): 37 to 389 s each on 16 vCPUs (AMD EPYC, Intel Xeon).", "r²SCAN relaxation, 14 runs (96 to 168 atoms): 84 to 1,110 s each on 8 vCPUs (AMD EPYC, Intel Xeon).", "r²SCAN single point, with a search for lower electronic states, in the DFT code (96 atoms): 375 s on 8 vCPUs (AMD EPYC).", "r²SCAN single point, with a search for lower electronic states, in the DFT code, 9 runs (96 to 168 atoms): 23 to 51 s each on one H200.", "PBEsol stresses of the perfect crystal, for its lattice, in the DFT code (6 atoms): 51 s on 16 vCPUs (AMD EPYC).", "PBEsol single point, with a search for lower electronic states, in the DFT code, 2 runs (96 atoms): 158 to 161 s each on 8 vCPUs (AMD EPYC).", "RPBE stresses of the perfect crystal, for its lattice, in the DFT code (6 atoms): 49 s on 16 vCPUs (AMD EPYC).", "RPBE single point, with a search for lower electronic states, in the DFT code, 2 runs (96 atoms): 138 to 189 s each on 8 vCPUs (AMD EPYC).", "r²SCAN single point, with a search for lower electronic states, in the DFT code (168 atoms): 41 s on one H100.", "PBEsol single point, with a search for lower electronic states, in the DFT code, 5 runs (168 atoms): 16 to 26 s each on one H200.", "RPBE single point, with a search for lower electronic states, in the DFT code (168 atoms): 31 s on one H100.", "RPBE single point, with a search for lower electronic states, in the DFT code, 4 runs (168 atoms): 18 to 35 s each on one H200.", "r²SCAN relaxation, 3 runs (168 atoms): 21 to 32 s each on one H200.", "r²SCAN relaxation (168 atoms): 32 s on one H100."]}